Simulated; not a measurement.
{"subject": "Diffusion of one Y adatom on Au(111)", "series": ["Adatoms on Au(111), in which the adatom changes", "Y adatoms on metals' close-packed faces, in which the substrate's metal changes"], "substrate": "The cell has Au₆₄ and one adatom, in 11.60 × 11.60 Å at 60°, and is 22.6 Å high. It was cut from the fcc crystal (a = 4.101 Å in r²SCAN+rVV10), with close-packed rows along x, and its lowest 32 atoms are held. The clean slab was relaxed in each semilocal method, also from one random shake, which found nothing lower by over 0.02 eV. No other reconstruction was tried, whatever the real face does.", "method": {"r²SCAN+rVV10": "Plane-wave PAW in the DFT code, with a cutoff of 450 eV (the middle of a smooth one), 3 × 3 k-points centred on Γ, Gaussian smearing of 0.15 eV extrapolated to zero, and a dipole correction. Sites and saddles were run without spin, unless a test of each found a lower magnetic state. Each site and saddle is converged to 0.03 eV/Å on DFT's own forces, and each saddle's DFT curvature along its path is negative or nearly zero, unless a doubt says otherwise. Forces had an SCF tolerance of 1e-6 eV an atom, which is looser than the default. Each energy had the default, and the program's search for lower electronic states.", "PBEsol": "Converged in the same way at its own lattice constant (-0.4%), with a cutoff of 420 eV. Its points began at r²SCAN+rVV10's, and it had no search of its own for other sites or paths.", "RPBE": "Converged in the same way at its own lattice constant (+2.4%), with a cutoff of 420 eV. Its points began at r²SCAN+rVV10's, and it had no search of its own for other sites or paths.", "search": "The learned potential PET-MAD-S v1.6.0 and then PET-OMAD-S v1.0.0, corrected to this case's 23 r²SCAN+rVV10 points, proposed the structures. From 6 unlike places it found 2 sites and traced 2 paths between sites, and 4 exchanges with one surface atom, of which DFT followed the lowest if it came within about 0.6 eV of the hops. Every energy here is DFT's, but which sites a saddle joins, and the stability of each point in other directions, rest on that corrected potential.", "left_out": "The energies have no zero-point or thermal part, and no spin–orbit coupling. The cell is neutral, and the surface has no defects but those named."}, "known_errors": ["Against 87 measured barriers on flat faces, mostly of metals, r²SCAN+rVV10's median error is 26% (0.08 eV), more often too high than too low, which misses our mark of 20%. Between cases that share an adatom or a substrate and differ by over 0.1 eV, it has the right order in 169 of 186 pairs, with a mean error of 47% of the mean difference. The measurements have errors too, and those of different laboratories sometimes differ severalfold. On the 67 that all three have, the median errors are 25% in r²SCAN+rVV10, 26% in PBEsol and 19% in RPBE.", "Against 26 measured adsorption energies of metal atoms, nearly all on metals, r²SCAN+rVV10's median error is 26% (0.53 eV; always guessing the measured median gives 15%), and it binds too strongly in 21. That misses our mark of 10%.", "A harder search from other starts, begun on another potential, was made for 24 random cases of this sort. It changed none of 31 barriers by over 0.03 eV, and 2 more had a value in only one of the searches. Rearranged structures are only met by chance, and it met one over 0.1 eV below the usual search's lowest in 1 of those cases. In one its lowest site was 1.6 eV (20%) higher.", "In 15 random cases on flat metals, two more layers with a finer k-mesh and more vacuum changed barriers by a mean of 0.01 eV (2% of their mean size) and at most 0.03 eV, and adsorption energies by a mean of 0.04 eV (1% or less of their mean size) and at most 0.14 eV. In 1 case the larger cell gave no barrier. In one more the two cells' lowest sites were unlike structures, 2.8 eV apart.", "In 11 random cases on flat metals, a wider cell changed barriers by a mean of 0.01 eV (3% of their mean size) and at most 0.07 eV, and adsorption energies by a mean of 0.04 eV (1% of their mean size) and at most 0.11 eV. In one more the two cells' lowest sites were unlike structures, 1.1 eV apart."], "meanings": "An adsorption energy is from the clean slab and the free atom, and is negative where the atom binds. A barrier for hopping is the highest saddle on the lowest route that was found from the adatom's lowest site to a copy of it, less that site's energy. A structure counts as rearranged, and not as a site, if an atom of the slab has left its place, or if the adatom lies over 2 Å below where it would touch the slab from above (by covalent radii). In an exchange the adatom takes a surface atom's place, and that atom becomes the adatom. Its barrier also counts from the lowest site.", "energies_eV": {"barrier for hopping, in the easiest direction": {"r²SCAN+rVV10": 0.072, "PBEsol": 0.071, "RPBE": 0.058}, "barrier for exchange with a surface atom": {"r²SCAN+rVV10": 0.346, "PBEsol": 0.495, "RPBE": 0.113}, "adsorption energy": {"r²SCAN+rVV10": -4.941, "PBEsol": -5.219, "RPBE": -4.134}, "energy after an exchange, from the adatom's lowest site": {"r²SCAN+rVV10": -1.554}}, "agreement_between_methods": ["The barrier for hopping spans 0.014 eV among these 3 methods, or 21% of their mean size.", "The adsorption energy spans 1.085 eV among these 3 methods, or 23% of their mean size.", "Of the easiest hop and exchange, the easiest hop is lower in r²SCAN+rVV10, PBEsol and RPBE.", "They agree on the sign of each energy that more than one of them gives."], "rates_per_second": {"about": "At 25, 100, 250 and 400 °C, for crossing one copy of that saddle from the site that its barrier counts from, by transition-state theory with no tunnelling or recrossing. Every method takes r²SCAN+rVV10's prefactors, which treat the adatom alone, on a held slab, as a quantum harmonic oscillator. The prefactors haven't been checked against measurements, and an error of 0.1 eV in a barrier changes a rate 49-fold at 25 °C and 5.6-fold at 400 °C.", "hopping, in the easiest direction": {"prefactor": "2.8e12, 2.8e12, 2.8e12, 2.8e12 (from vibrations of 3.0, 3.1 and 5.3 THz at the site, and 3.3 and 5.4 THz across the saddle)", "note": "The barrier is under 3 kT from 25 °C in r²SCAN+rVV10, PBEsol and RPBE. The motion is then no longer by separate hops, and the rate is only a scale.", "r²SCAN+rVV10": "1.7e11, 3.0e11, 5.6e11, 8.0e11", "PBEsol": "1.8e11, 3.0e11, 5.7e11, 8.1e11", "RPBE": "2.9e11, 4.6e11, 7.6e11, 1.0e12", "fastest_over_slowest": "1.7, 1.5, 1.4, 1.3"}, "exchange with a surface atom": {"prefactor": "2.8e12, 2.8e12, 2.8e12, 2.8e12 (assumed to be that for hopping in the easiest direction, so these rates may be tenfold off or more)", "note": "The barrier is under 3 kT from 250 °C in RPBE. The motion is then no longer by separate hops, and the rate is only a scale.", "r²SCAN+rVV10": "3.9e6, 5.9e7, 1.3e9, 7.1e9", "PBEsol": "1.2e4, 5.7e5, 4.7e7, 5.4e8", "RPBE": "3.4e10, 8.2e10, 2.3e11, 3.9e11", "fastest_over_slowest": "2.9e6, 1.4e5, 4.8e3, 7.2e2"}}, "routes_in_r²SCAN+rVV10": {"barrier for hopping, in the easiest direction": "Routes of this height span the whole plane. On the corrected potential one of them has 2 moves, of 1.7 and 1.7 Å, and advances by (-1.4, 2.5) Å.", "barrier for exchange with a surface atom": "On the corrected potential the Au atom that is pushed out ends 3.6 Å from where the adatom was."}, "sites_and_saddles_in_r²SCAN+rVV10": {"lowest site": {"place": "an hcp hollow (above an atom of the second layer)", "nearest_neighbours_A": "3 Au at 2.68", "height_over_the_clean_slab's_outermost_atom_A": 1.86, "most_displaced_atom_of_the_slab": "Au, by 0.25 Å", "adatom's_Bader_charge_e": 1.71, "adatom's_Hirshfeld_moment_muB": 0.0, "change_in_the_work_function_eV": -1.55, "atoms_around_the_adatom_A": "Y 0.00 0.00 0.00; Au 0.00 -1.91 -1.88; Au -1.65 0.97 -1.87; Au 1.66 0.97 -1.87; Au -2.85 -1.63 -1.80; Au 2.85 -1.63 -1.80; Au 0.00 3.31 -1.80; Au 0.00 0.01 -4.17"}, "saddle of the hop": {"energy_over_the_lowest_site_eV": 0.072, "place": "0.3 Å from an fcc hollow (above no atom of the second layer)", "nearest_neighbours_A": "2 Au at 2.66, 1 Au at 2.77", "height_over_the_clean_slab's_outermost_atom_A": 1.94, "most_displaced_atom_of_the_slab": "Au, by 0.25 Å", "adatom's_Bader_charge_e": 1.71, "adatom's_Hirshfeld_moment_muB": 0.0, "change_in_the_work_function_eV": -1.6, "adatom's_rough_share_of_the_motion_along_the_path": 0.59, "atoms_around_the_adatom_A": "Y 0.00 0.00 0.00; Au -1.33 -1.18 -1.98; Au 0.36 1.74 -1.98; Au 1.81 -1.04 -1.81; Au -2.50 1.44 -1.79; Au 0.31 -3.51 -1.89; Au 3.20 1.49 -1.89"}, "saddle of the exchange": {"energy_over_the_lowest_site_eV": 0.346, "nearest_neighbours_A": "1 Au at 2.62, 2 Au at 2.68", "height_over_the_clean_slab's_outermost_atom_A": 1.73, "most_displaced_atom_of_the_slab": "Au, by 1.70 Å, with its neighbours 1 Y at 2.62 Å", "adatom's_Bader_charge_e": 1.82, "adatom's_Hirshfeld_moment_muB": 0.0, "change_in_the_work_function_eV": -1.2, "adatom's_rough_share_of_the_motion_along_the_path": 0.27, "atoms_around_the_adatom_A": "Y 0.00 0.00 0.00; Au 0.00 -2.60 -0.32; Au 1.67 1.03 -1.82; Au -1.67 1.04 -1.82; Au -2.63 -1.58 -1.60; Au 2.63 -1.58 -1.60; Au 0.00 3.36 -1.70; Au 0.00 0.02 -3.99"}, "end of the exchange": {"energy_over_the_lowest_site_eV": -1.554, "nearest_neighbours_A": "1 Au at 2.93, 2 Au at 2.97, 2 Au at 2.98, 2 Au at 3.01, 1 Au at 3.07, 2 Au at 3.14", "height_over_the_clean_slab's_outermost_atom_A": 0.33, "most_displaced_atom_of_the_slab": "Au, by 3.18 Å, with its neighbours 2 Au at 2.68, 1 Y at 2.93 Å", "place": "in the place of the atom that it pushed out", "adatom's_Bader_charge_e": 1.9, "adatom's_Hirshfeld_moment_muB": 0.0, "change_in_the_work_function_eV": -0.32, "atoms_around_the_adatom_A": "Y 0.00 0.00 0.00; Au 2.05 -1.18 1.72; Au -1.51 2.54 -0.28; Au -2.95 0.04 -0.28; Au 1.39 2.61 -0.31; Au -1.56 -2.51 -0.31; Au 2.98 0.19 -0.39; Au 1.32 -2.67 -0.39; Au 1.38 -0.80 -2.63; Au -1.47 -0.79 -2.66; Au -0.05 1.67 -2.66"}, "other site 1": {"energy_over_the_lowest_site_eV": 0.067, "place": "an fcc hollow (above no atom of the second layer)", "nearest_neighbours_A": "3 Au at 2.69", "height_over_the_clean_slab's_outermost_atom_A": 1.94, "most_displaced_atom_of_the_slab": "Au, by 0.21 Å", "adatom's_Bader_charge_e": 1.7, "adatom's_Hirshfeld_moment_muB": 0.0, "change_in_the_work_function_eV": -1.61, "atoms_around_the_adatom_A": "Y 0.00 0.00 0.00; Au -0.01 1.88 -1.92; Au 1.62 -0.95 -1.92; Au -1.63 -0.94 -1.92; Au 2.85 1.64 -1.87; Au -0.01 -3.31 -1.87; Au -2.87 1.65 -1.87"}}, "clean_surface": {"work_function_eV": {"r²SCAN+rVV10": 5.18, "PBEsol": 5.23, "RPBE": 4.95}, "top_layer's_d_band_centre_from_the_Fermi_level_eV": {"r²SCAN+rVV10": {"Au": -3.71}}}, "free_atom": {"moment_muB": {"r²SCAN+rVV10": 1.0, "PBEsol": 1.0, "RPBE": 1.0}}, "run_times": ["r²SCAN+rVV10 relaxation of a bulk metal in the DFT code (1 atoms): 8 s on 8 vCPUs (AMD EPYC).", "r²SCAN+rVV10 relaxation of a clean slab (64 atoms): 400 s on 16 vCPUs (AMD EPYC).", "search for sites and paths on the learned potential PET-MAD-S v1.6.0 (65 atoms): 277 s on 8 vCPUs (AMD EPYC).", "r²SCAN+rVV10 single points that steer the search in the DFT code, 8 runs (65 atoms): 13 to 33 s each on one H100.", "search for sites and paths on the learned potential PET-OMAD-S v1.0.0, corrected to the DFT points so far, 4 runs (65 atoms): 150 to 259 s each on 8 vCPUs (AMD EPYC, Intel Xeon).", "r²SCAN+rVV10 points that settle a minimum, and its search for lower states, in the DFT code, 3 runs (65 atoms): 33 to 44 s each on one H100.", "r²SCAN+rVV10 points that settle a saddle, and its search for lower states, in the DFT code, 2 runs (65 atoms): 35 to 75 s each on one H100.", "r²SCAN+rVV10 single point of a clean slab, with the search for lower states, in the DFT code (64 atoms): 299 s on 16 vCPUs (AMD EPYC).", "r²SCAN+rVV10 states of a free atom in the DFT code (1 atoms): 132 s on 8 vCPUs (Intel Xeon).", "r²SCAN+rVV10 single points for the adatom's vibrations in the DFT code, 2 runs (65 atoms): 25 to 31 s each on one H100.", "PBEsol relaxation of a bulk metal in the DFT code (1 atoms): 7 s on 8 vCPUs (AMD EPYC).", "PBEsol relaxation of a clean slab, 2 runs (64 atoms): 18 to 185 s each on 16 vCPUs (AMD EPYC).", "PBEsol single point of a clean slab, with the search for lower states, in the DFT code (64 atoms): 193 s on 16 vCPUs (AMD EPYC).", "PBEsol states of a free atom in the DFT code (1 atoms): 35 s on 8 vCPUs (Intel Xeon).", "PBEsol points that settle a minimum, and its search for lower states, in the DFT code, 2 runs (65 atoms): 29 to 51 s each on one H100.", "PBEsol points that settle a saddle, and its search for lower states, in the DFT code, 2 runs (65 atoms): 34 to 37 s each on one H100.", "RPBE relaxation of a bulk metal in the DFT code (1 atoms): 7 s on 8 vCPUs (AMD EPYC).", "RPBE relaxation of a clean slab, 2 runs (64 atoms): 19 to 195 s each on 16 vCPUs (AMD EPYC).", "RPBE single point of a clean slab, with the search for lower states, in the DFT code (64 atoms): 187 s on 16 vCPUs (AMD EPYC).", "RPBE states of a free atom in the DFT code (1 atoms): 20 s on 8 vCPUs (AMD EPYC).", "RPBE points that settle a minimum, and its search for lower states, in the DFT code, 2 runs (65 atoms): 40 to 95 s each on one H100.", "RPBE points that settle a saddle, and its search for lower states, in the DFT code, 2 runs (65 atoms): 46 to 64 s each on one H100."]}